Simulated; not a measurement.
{"formula": "Ta3Mo3B4", "space_group": "Amm2", "property": "relaxed structure and formation energy", "method": {"name": "r²SCAN", "program": "dft", "known_error": "On alloys and other crystals with few anions or none in our tests, it missed measured formation enthalpies by 0.05 eV per atom and volumes by 1.5% on average. Its competing phases and elements may have used any of our builds. Put on one zero, their energies agreed within 0.13 meV per atom in nine of ten, but about one magnetic run in fifty ended in another state."}, "notes": ["A learned potential took the relaxation's first steps, and DFT finished it. No distortion of lower symmetry was looked for, except any that an order of spins or orbitals brings, so the crystal may be unstable against one.", "The values with spin–orbit coupling rest on a further run, with no atom moved. All the others leave it out.", "The hull is built from a list of measured and predicted phases of these elements, in the same method. Most of those were relaxed by a learned potential and then loosely by DFT, which in a few left the potential's cell as it was.", "In our tests the cohesive energies of 22 transition metals missed by 0.4 eV per atom on average, and a compound carries its elements' errors in proportion.", "The states at the Fermi level are averaged over about 0.1 eV.", "A label such as Ta1 counts that element's sites, in the structure's order.", "The formation energy is relative to bcc Ta, bcc Mo and α-rhombohedral B.", "Our list of phases has no other structure of this formula, so none was compared."], "structure": {"cell": {"a": 3.247, "b": 8.608, "c": 8.537}, "sites": [["Ta", "2a", 0, 0, 0], ["Ta", "4d", 0, 0.178, 0.3243], ["Mo", "2a", 0, 0, 0.6479], ["Mo", "4e", 0.5, 0.2488, 0.5746], ["B", "2b", 0.5, 0, 0.2132], ["B", "2b", 0.5, 0, 0.4357], ["B", "4e", 0.5, 0.1091, 0.8221]], "relaxed_in": "r²SCAN", "before_relaxation": {"source": "a calculated one from the Alexandria database", "space_group": "Amm2", "cell": {"a": 3.269, "b": 8.641, "c": 8.575}, "sites": [["Ta", "2a", 0, 0, 0], ["Ta", "4d", 0, 0.1777, 0.3245], ["Mo", "2a", 0, 0, 0.6487], ["Mo", "4e", 0.5, 0.2488, 0.5749], ["B", "2b", 0.5, 0, 0.2134], ["B", "2b", 0.5, 0, 0.4362], ["B", "4e", 0.5, 0.1091, 0.8224]]}}, "values": {"formation_energy_eV_per_atom": -0.668, "energy_above_hull_meV_per_atom": 14, "cohesive_energy_eV_per_atom": 7.22, "band_gap_eV": 0.0, "states_at_fermi_level_per_eV_per_atom": 0.34, "unenhanced_sommerfeld_coefficient_mJ_per_K2_per_mol_of_atoms": 0.81, "density_g_per_cm3": 12.16, "volume_Å3_per_atom": 11.93, "magnetic_order": "none", "formation_energy_with_spin_orbit_eV_per_atom": -0.669, "band_gap_with_spin_orbit_eV": 0.0, "states_at_fermi_level_with_spin_orbit_per_eV_per_atom": 0.34, "dimensions_of_bonding": 3, "is_polar": true, "nearest_neighbours_Å": {"B–B": 1.88, "Mo–B": 2.39, "Ta–B": 2.41}, "neighbours": {"Ta1": "6 B (4 at 2.41 and 2 at 2.44 Å), 5 Mo (4 at 2.78 and 1 at 3.01 Å) and 6 Ta (2 at 3.15, 2 at 3.16 and 2 at 3.25 Å)", "Ta2": "6 B (4 at 2.43 and 2 at 2.45 Å), 6 Mo (4 at 2.75, 1 at 3.15 and 1 at 3.16 Å) and 5 Ta at 3.06 to 3.25 Å", "Mo1": "6 B (4 at 2.39 and 2 at 2.43 Å), 6 Mo (4 at 2.76 and 2 at 3.25 Å) and 5 Ta (1 at 3.01, 2 at 3.15 and 2 at 3.16 Å)", "Mo2": "4 B at 2.43 to 2.48 Å, 6 Ta (4 at 2.75 and 2 at 2.78 Å) and 4 Mo (2 at 2.76 and 2 at 3.25 Å)", "B1": "1 B at 1.90 Å, 6 Ta (4 at 2.43 and 2 at 2.44 Å) and 2 Mo at 2.47 Å", "B2 and B3": "1 B at 1.88 to 1.90 Å, 4 Ta at 2.41 to 2.45 Å and 4 Mo at 2.39 to 2.48 Å"}, "lowest_mixture_of_other_formulas": [{"formula": "Ta2MoB2", "space_group": "P4/mbm", "share_of_atoms": 0.75, "formation_energy_eV_per_atom": -0.769, "structure_is_by_analogy": true}, {"formula": "MoB", "space_group": "I4_1/amd", "share_of_atoms": 0.2, "formation_energy_eV_per_atom": -0.525, "structure_is_from": "the Materials Project"}, {"formula": "Mo", "share_of_atoms": 0.05}], "energy_above_that_mixture_meV_per_atom": 14}, "notes_on_the_results": {"notes": ["The relaxed crystal is itself among the listed phases, one from Alexandria.", "No lower state came from starting with parallel spins."]}, "run_times": {"relaxation_and_ground_state": ["The learned potential PET-MAD, first guess at the structure, which DFT may not use (10 atoms): 13 s on 4 vCPUs (AMD EPYC).", "r²SCAN single point, 5 runs (10 atoms): from 9 s (252 k-points, light settings) to 20 s (704 k-points) on 4 vCPUs (AMD EPYC), summing to 75 s.", "r²SCAN relaxation (10 atoms, 288 k-points, 5 steps): 9 s on 16 vCPUs (AMD EPYC).", "r²SCAN single point with band energies (10 atoms, 384 k-points, bands at 283 k-points): 10 s on 16 vCPUs (AMD EPYC).", "r²SCAN single point with density of states (10 atoms, 225 k-points, 1,800-point k-mesh for the density of states): 8 s on 16 vCPUs (AMD EPYC).", "r²SCAN+SOC single point with density of states (10 atoms, 225 k-points, 1,800-point k-mesh for the density of states): 35 s on 16 vCPUs (AMD EPYC).", "Together these used 22 vCPU-minutes."]}}